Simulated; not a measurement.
{"formula": "Ba3BiHf2O9", "space_group": "P-3m1", "property": "effective masses", "method": {"name": "r²SCAN without spin–orbit coupling or phonons, as the bare bands' conductivity masses, averaged over each edge's carriers at 300 K", "program": "The DFT code and BoltzTraP2 26.3.1"}, "notes": ["A carrier's mass is the harmonic mean over directions.", "The distance to the next band is the least at one k-point, among the states within 0.1 eV of the edge.", "The moments are held in their order, which a real crystal may have lost at 300 K. Another order, even of nearly the same energy, can halve or double a heavy mass.", "The remaining notes are on the crystal's structure and ground state.", "r²SCAN can choose the wrong magnetic order, or give one to a crystal that really has none."], "caution": "Some of these results are doubtful; see the notes after them.", "structure": {"cell": {"a": 6.002, "c": 7.362}, "sites": [["Ba", "1a", 0, 0, 0], ["Ba", "2d", "1/3", "2/3", 0.3356], ["Bi", "1b", 0, 0, 0.5], ["Hf", "2d", "1/3", "2/3", 0.8413], ["O", "3e", 0.5, 0, 0], ["O", "6i", 0.1724, 0.8276, 0.6756]], "relaxed_in": "r²SCAN", "starting_structure": "a calculated one from the Alexandria database"}, "values": {"electron_mass_mₑ": 14, "electron_masses_by_direction_mₑ": {"in the ab plane": 13, "along c": 16}, "electron_density_of_states_mass_mₑ": 16, "effective_density_of_conduction_states_at_300_K_per_cm3": 1.6e+21, "distance_to_the_next_conduction_band_of_its_spin_eV": 2.91, "hole_mass_mₑ": 7.1, "hole_masses_by_direction_mₑ": {"in the ab plane": 7.0, "along c": 7.4}, "hole_density_of_states_mass_mₑ": 11, "effective_density_of_valence_states_at_300_K_per_cm3": 9.3e+20, "distance_to_the_next_valence_band_of_its_spin_eV": 1.46}, "ground_state": {"method": "r²SCAN", "program": "dft", "energy_above_hull_meV_per_atom": 53, "magnetic_order": "antiferromagnetic"}, "notes_on_the_results": {"notes": ["The gap of these bands, 0.52 eV, is well under HSE06's, 1.27, so their edges may be other states than the real ones, or have other shapes.", "The magnetic cell is twice as large as the crystal's primitive cell. That folds the bands, so the next band can be the same one, brought from another wavevector.", "The remaining notes are on the crystal's structure and ground state.", "Each spin is spread over several atoms or lies between them. The spin density's absolute value adds up to 1.09 μB per formula unit, and the moments within atomic spheres, without their signs, to 0.85. The state that counts as parallel spins has a net moment of 1.00 μB per formula unit.", "The ground state's band edges weren't searched for again with spin–orbit coupling, so its gap with that may be too wide.", "Where a spin is spread over several atoms, as here, the gap in r²SCAN was typically about half of HSE06's in our tests.", "By the formula's charges, its Bi has a partly filled s shell, so in the real crystal those ions may split into two valences, and have no moments. In our tests the lowest forms of BaBiO₃, SrBiO₃ and BiO₂ had two Bi sites and no moments."], "on_the_method": {"known_error": "We have no test on magnets or on bands as narrow as its electrons' and holes', whose masses depend strongly on the functional, and whose real carriers often hop as small polarons."}}, "run_times": {"this_property": ["r²SCAN single point with band energies, 2 runs (30 atoms, 72 k-points, spin-polarised): 43 s (bands at 1 k-point) and 1.7 min (bands at 19 k-points) on 4 vCPUs (Intel Xeon).", "r²SCAN single point with band energies, 4 runs (30 atoms, 72 k-points, spin-polarised): from 88 s (bands at 143 k-points) to 6.0 min (bands at 320 k-points) on 16 vCPUs (Intel Xeon), summing to 13 min.", "BoltzTraP2, band interpolation and Boltzmann transport (30 atoms, 4 bands, 253 irreducible k-points): 4 s on 4 vCPUs (AMD EPYC).", "Together these used 3.5 vCPU-hours."]}}